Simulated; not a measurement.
{"formula": "Sc6RuIn2", "space_group": "P-62m", "property": "magnetic ground state among collinear orders", "method": {"name": "r²SCAN", "program": "dft", "known_error": "On metals with no moment on V to Ni or in an f shell in our tests, it told rightly whether a magnet has a net moment or is an antiferromagnet in 4 of 7, gave moments to 7 of 18 that have no magnetic order, and made weak magnets' moments several times too large. Its competing phases and elements may have used any of our builds. Put on one zero, their energies agreed within 0.13 meV per atom in nine of ten, but about one magnetic run in fifty ended in another state."}, "notes": ["The moments are spins alone, and a site's is that within a sphere whose radius is about 0.4 of its atom's shortest bond.", "A label such as Sc1 counts that element's sites, in the structure's order.", "The polarisation is averaged over about 0.1 eV."], "caution": "Some of these results are doubtful; see the notes after them.", "values": {"magnetic_order": "ferromagnetic", "kind_of_order_is_decided_in_this_method": true, "net_moment_μB_per_formula_unit": 1.63, "magnetisation_T": 0.094, "site_moments_μB": {"Sc1": 0.23, "Sc2": 0.09, "In": -0.06}, "spin_polarisation_at_fermi_level_percent": 34, "list_of_orders": [{"order": "parallel spins", "energy_meV_per_magnetic_atom": 0}, {"order": "no moments", "energy_meV_per_magnetic_atom": 16.2}]}, "structure": {"cell": {"a": 8.111, "c": 3.57}, "sites": [["Sc", "3f", 0.3879, 0, 0], ["Sc", "3g", 0.7584, 0, 0.5], ["Ru", "1a", 0, 0, 0], ["In", "2d", "1/3", "2/3", 0.5]], "relaxed_in": "r²SCAN", "starting_structure": "a calculated one from the Alexandria database"}, "ground_state": {"method": "r²SCAN", "program": "dft", "energy_above_hull_meV_per_atom": 41}, "notes_on_the_results": {"notes": ["By their coarse meshes of k-points, the list's energies can be several meV off.", "DFT often gives a metal weak moments that the real one lacks, so this one's may not be real.", "This is the lowest state found from seven collinear starts. The list's distances and energies, per magnetic atom, are from rougher runs with fewer k-points, on the structure relaxed from parallel spins. With the two compared states relaxed and with the full k-points, the best other state lies 13.9 meV per magnetic atom higher. The atoms that count as magnetic here are half of the Sc."]}}